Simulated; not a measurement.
{"formula": "Pd2ZnSi", "space_group": "Cmcm", "property": "Bader charges", "method": {"name": "r²SCAN, with Bader's analysis of the density", "program": "our DFT code", "known_error": "In our tests on over 100 crystals, our DFT code's and VASP's mean charges of an element differed by 0.01 e in the median, and by about 0.3 e at most, in perchlorates, where our DFT code's match a calculation with all the electrons."}, "notes": ["A Bader charge is not an oxidation state: in a salt it's usually smaller, and in an alloy it also counts how the atoms share the space.", "Our own script averages the atoms' charges, and gives any maximum of the density on a bond between two like atoms of a non-metal or metalloid to those atoms.", "Electrons between the atoms, as in an electride, count as an atom's unless the density has a maximum there."], "structure": {"cell": {"a": 3.016, "b": 10.548, "c": 7.156}, "sites": [["Pd", "8f", 0, 0.1335, 0.0405], ["Zn", "4c", 0, 0.4738, 0.25], ["Si", "4c", 0, 0.7498, 0.25]], "relaxed_in": "r²SCAN", "starting_structure": "a calculated one from the Alexandria database"}, "values": {"mean_charges_e": {"Pd": -0.59, "Zn": 0.49, "Si": 0.69}, "mean_basin_volumes_Å3": {"Pd": 16.8, "Zn": 12.0, "Si": 11.4}}, "ground_state": {"method": "r²SCAN", "program": "our DFT code", "energy_above_hull_meV_per_atom": 39, "magnetic_order": "none"}, "run_times": {"this_property": ["Our DFT code, r²SCAN single point with Bader charges (8 atoms, 864 k-points): 34 s on 4 vCPUs (AMD EPYC)."]}}